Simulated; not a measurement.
{"formula": "Sr2Ru3O8", "space_group": "C2/m", "property": "band gap and magnetic moments under pressure", "method": {"name": "r²SCAN, from cells of slightly less and more volume with the shape and atoms relaxed, at 0 K", "program": "dft", "known_error": "In our tests of r²SCAN on nine mostly stiff crystals without moments, the gap's dE/d ln V was on average 1.0 eV from the measured one and its dE/dP 7 meV per GPa, though a soft crystal's error per GPa can be many times that, and those tests say nothing of a magnet's slopes."}, "notes": ["The remaining notes are on the crystal's structure and ground state.", "r²SCAN can choose the wrong magnetic order, or give one to a crystal that really has none."], "caution": "Some of these results are doubtful; see the notes after them.", "structure": {"cell": {"a": 11.507, "b": 6.345, "c": 5.272, "beta": 110.9}, "sites": [["Sr", "4i", 0.2804, 0, 0.8296], ["Ru", "2a", 0, 0, 0], ["Ru", "4h", 0, 0.2569, 0.5], ["O", "4i", 0.0929, 0, 0.4059], ["O", "4i", 0.3993, 0, 0.529], ["O", "8j", 0.0982, 0.2154, 0.8869]], "relaxed_in": "r²SCAN", "starting_structure": "a calculated one, made by putting other elements into a structure from the Materials Project or the Crystallography Open Database and relaxing it with the learned potential PET-OMat"}, "values": {"gap_slope_with_pressure_meV_per_GPa": -4.1, "gap_slope_with_log_volume_eV": 0.5, "least_direct_gap_slope_with_log_volume_eV": 0.32, "log_moment_slope_with_log_volume": 0.41, "hydrostatic_bulk_modulus_GPa": 124}, "ground_state": {"method": "r²SCAN", "program": "dft", "energy_above_hull_meV_per_atom": 39, "band_gap_eV": 0.5, "magnetic_order": "antiferromagnetic"}, "notes_on_the_results": {"notes": ["With 2% less and more volume (steps of 0.02 in ln V), and the shape and atoms relaxed, in the same magnetic order, the pressure changes by +2.57 and −2.38 GPa, which is a bulk modulus of 124 GPa. Each 1% of volume changes a by 0.53%, b by 0.24% and c by 0.22%, and the angles too.", "The r²SCAN gap changes by −10 meV when squeezed and by +10 meV when stretched, so dE/d ln V is 0.50 eV and dE/dP is −4.1 meV per GPa.", "The least direct gap changes by −7 meV when squeezed and by +6 meV when stretched, so its dE/d ln V is 0.32 eV and its dE/dP is −2.6 meV per GPa.", "The integral of the spin density's size, which is 0.38 μB per atom, changes by −0.83% when squeezed and by +0.80% when stretched, so d ln m/d ln V is 0.41.", "A slope of under 1 eV in the volume is within the method's error, so even its sign is unsure.", "The remaining notes are on the crystal's structure and ground state.", "Without a U, the gap in r²SCAN of a compound with moments on an open d shell can be several times too narrow.", "The ground state leaves out spin–orbit coupling, which is strong on Ru, and can change or remove the moments, and with them the order and any gap."]}, "run_times": {"this_property": ["r²SCAN relaxation in a fixed cell, 9 runs (26 atoms, 126 k-points, spin-polarised): from 46 s (1 step) to 3.4 min (8 steps) on 16 vCPUs (AMD EPYC), summing to 16 min.", "r²SCAN single point with band energies, 3 runs (26 atoms, 126 k-points, bands at 58 k-points, spin-polarised): 35 to 54 s each on 16 vCPUs (AMD EPYC), summing to 2.1 min.", "Together these used 4.8 vCPU-hours."]}}